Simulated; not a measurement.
{"fragment": "Mo(NH2)(OH)", "formula": "MoH3NO", "face": "β-Mo₂N(001)", "about": "Part of a network of reactions for the thermal atomic layer deposition of Mo2N on itself. The slab was cut from the crystal at rev-vdW-DF2's lattice (a = 4.244, c = 7.987 Å), and is 10.3 Å thick, with its lowest 67% of atoms held and Mo and N outermost. In rev-vdW-DF2 it had the lowest surface energy of 12 endings with the film's own formula, of 8 low-index faces that aren't polar, each in its smallest cell. In rev-vdW-DF2's tests of this slab with Cl, CO and an adatom, a finer k-mesh than the energies' moved an energy of adsorption by up to 0.03 eV (1.3%), a wider cell (where the site was the same) by 0.01 eV (0.4%), and more held layers by 0.01 eV (0.6%), where the percentages are of those energies' mean size. In rev-vdW-DF2 3.5% of the bulk crystal's phonon modes are imaginary, down to 125i cm⁻¹, so it may distort, though this slab didn't. By that functional's static energies this ending would take up more N wherever the film is stable, so a lone fragment here binds to a face that would probably be partly covered. Vibrations are taken on a rigid slab, so by the reduced mass the stretch of a bond to one of its N, other than H's, can be a quarter or more too low. The film is taken to be this form of the crystal, though it may grow in another, or be amorphous.", "method": "Plane-wave PAW DFT. rev-vdW-DF2 made the structures and vibrations, from starts that learned potentials proposed, and r²SCAN+rVV10, optB88-vdW and RPBE are single points on those structures. optB88-vdW is close kin to rev-vdW-DF2, so their agreement shows little, and RPBE has no dispersion, so it binds large fragments too weakly. A star marks what is adsorbed. Each fragment is alone in its cell on a clean face, where a film that grows is crowded and rough. Energies are electronic, with no zero-point energy unless they say so. The slab is Mo72N36, with its lowest 72 atoms held, in a cell of 1.08 nm² by 25 Å, with a dipole correction. Its k-mesh is 2×2 shifted for structures and 3×3 shifted for energies, which are extrapolated from a Gaussian smearing of 0.2 eV. Each energy had a search for lower electronic states. rev-vdW-DF2's also tested for a magnet, and the other methods have spin only where it found one. Free molecules and solids were relaxed in rev-vdW-DF2 too, in cells and meshes of their own, and each method has one cutoff for them and the slab. Atoms count as bonded within 1.22 times the sum of their covalent radii plus 0.1 Å, and hollows of different stacking aren't told apart. Wavenumbers are with the slab held still, so by the reduced mass the stretch of a bond to one of its atoms is too low, by up to about half where that atom is much the lighter.", "search": "The learned potential PET-MAD relaxed 112 starts, which were made by docking it at random sites. It then tried 64 changes to the lowest. Another learned potential relaxed 144 more starts. DFT relaxed 2 of the proposed structures.", "known_errors": ["Against 9 binding energies of H, O and small molecules on Ru, Rh and Ir, derived from measurements, the mean absolute error was 0.33 eV (29% of the mean size) in rev-vdW-DF2, 0.49 (43%) in r²SCAN+rVV10, 0.33 (29%) in optB88-vdW and 0.29 (25%) in RPBE. In rev-vdW-DF2, all of them were too strong. RPBE's error is mostly that of NH₃ and two alkanes, which it binds too weakly or not at all. In rev-vdW-DF2, 7 differences between them of over 0.2 eV (0.61 on average) were 25% off, and 100% had the right sign. So rev-vdW-DF2 missed our pass mark (0.2 eV and 25%, with differences under 50% off and 85% right in sign). Trends between faces are barely tested. No measured case had a halogen, a precursor or a large ligand, or was on Mo or a compound.", "In all 26 whole reactions that were checked against tabulated enthalpies (of metal halides, carbonyls and RuO₄), all four methods put the way from the gaseous precursor to the film too far uphill, by a mean 1.6 to 1.9 eV a molecule (47% to 57% of the mean size). Their spread doesn't show this error, and how it's shared among the steps is unknown.", "A random 75 early fragments were searched again, about three times as hard and from another seed. In rev-vdW-DF2 that found a state over 0.1 eV lower (3% of a mean formation energy) in 6 of them, by at most 0.8 eV. The larger ones among them had had about 50 to 65 starts on PET-MAD, where later ones have 112."], "formation_energy_eV": {"reaction": "Mo(solid) + NH3(g) + H2O(g) → Mo(NH2)(OH)* + H2(g)", "rev-vdW-DF2": -1.56, "r²SCAN+rVV10": -1.65, "optB88-vdW": -1.76, "RPBE": -0.56, "range": "1.20 eV, 87% of their mean size (0.20 eV without RPBE)", "signs": "agree"}, "in_rev-vdW-DF2": {"bonded": "Mo to 4 Mo; N to 1 Mo; O to 1 Mo", "bonds_to_the_slab_Å": {"Mo1–Mo(s)": [2.29, 2.78, 2.79, 2.98], "N2–Mo(s)": [2.17], "O5–Mo(s)": [2.15]}, "own_bonds_Å": {"Mo1–N2": 2.09, "N2–H3": 1.03, "N2–H4": 1.03, "Mo1–O5": 2.05, "O5–H6": 0.98}, "bader_charge_e": -0.45, "bader_charges_e": {"Mo1": 0.66, "N2": -1.2, "H3": 0.35, "H4": 0.35, "O5": -1.15, "H6": 0.54}, "work_function_eV": {"clean": 4.15, "with_it": 3.69}, "d_band_centre_of_the_bonded_atoms_when_clean_eV": -0.3, "largest_move_of_a_slab_atom_Å": 0.33, "wavenumbers_cm-1": "116 116 184 197 224 340 371 503 527 578 611 694 703 711 1484 3313 3399 3540", "structure_Å": "Mo1 0.00 0.00 1.58; N2 -1.58 1.31 1.96; H3 -1.38 2.26 2.29; H4 -2.40 0.96 2.47; O5 1.27 -1.56 1.92; H6 2.20 -1.36 2.17; Mo(s) -1.68 -1.63 -0.26; Mo(s) 1.12 1.16 -0.06; Mo(s) -1.77 1.22 -0.21; Mo(s) 1.17 -1.76 -0.22"}, "doubts": ["Some of these results are doubtful; see the notes after them."], "notes_on_the_results": {"doubts": ["It had the program's warning on its electronic state: density in vacuum."]}, "run_times": ["a search for a fragment's poses with the learned potential PET-MAD (114 atoms): 942 s on 16 vCPUs (AMD EPYC).", "relaxations with a learned potential, and not DFT (114 atoms): 16 s on one shared H100.", "rev-vdW-DF2 relaxation of a slab, 3 runs (108 to 114 atoms): 56 to 234 s each on 16 vCPUs (AMD EPYC, Intel Xeon).", "rev-vdW-DF2 single point on a slab, with a search for lower electronic states, 3 runs (108 to 114 atoms): 35 to 633 s each on 16 vCPUs (AMD EPYC, Intel Xeon).", "r²SCAN+rVV10 single point on a slab, with a search for lower electronic states, 2 runs (108 to 114 atoms): 171 to 332 s each on 16 vCPUs (AMD EPYC, Intel Xeon).", "optB88-vdW single point on a slab, with a search for lower electronic states, 2 runs (108 to 114 atoms): 80 to 247 s each on 16 vCPUs (AMD EPYC, Intel Xeon).", "RPBE single point on a slab, with a search for lower electronic states, 2 runs (108 to 114 atoms): 67 to 180 s each on 16 vCPUs (Intel Xeon).", "rev-vdW-DF2 force constants of an adsorbate by finite differences in the DFT code (114 atoms): 1,553 s on 16 vCPUs (Intel Xeon)."]}